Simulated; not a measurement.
{"formula": "Fe2CoGa", "space_group": "F-43m", "property": "surface energy and work function", "of": {"face": "(1 0 0)", "terminations": ["FeCo, with FeGa at 1.43 Å beneath it as cut", "FeGa, with FeCo at 1.43 Å beneath it as cut"]}, "method": {"name": "r²SCAN on a slab", "program": "dft", "known_error": "In our r²SCAN tests on four faces of Fe and Ni, work functions were 0.25 to 1.0 eV too low, and Fe's mean surface energy matched measurement; other magnets' are untested."}, "notes": ["The slab was started in the crystal's magnetic order, and no other was tried at the face.", "The surface stress is rough: in our test on one face of a metal, it went from 0.8 to 1.9 N/m with the mesh and the thickness.", "The moments are sizes, for each element's outermost atoms, however deep those lie. Each is within a sphere whose radius is about 0.4 of its atom's shortest bond, so a change in that bond at the face changes the value by that alone.", "The cut breaks 24.4 Fe–Co (2.48 to 2.86 Å), 24.4 Fe–Ga (2.48 to 2.86 Å), 12.2 Co–Ga (2.48 Å) and 12.2 Fe–Fe (2.48 Å) bonds per nm², for the two new faces together.", "The slab's two sides differ, so its energy and stress are their means, and any pair of numbers is in the order of the terminations.", "The slab is bare and stoichiometric. A learned potential (PET-OMat) chose its cut and starting positions, from which r²SCAN relaxed it, with its middle held. A reconstruction may have been missed, and no other thickness was tried.", "The remaining notes are on the crystal's structure and ground state.", "r²SCAN puts the magnetic metals Cr, Fe and Co too low in energy beside many of their compounds, so one that has been made can seem unstable, most of all where that element is among its competing phases.", "r²SCAN can give a metal moments that are too large, or that the real one lacks, and can choose the wrong order."], "values": {"mean_surface_energy_J_per_m2": 2.16, "work_function_eV": [3.82, 3.85], "mean_tensile_surface_stress_averaged_over_directions_N_per_m": 2.9, "outer_atoms_move_out_from_slab_middle_A": [{"Fe": 0.17, "Co": -0.08}, {"Fe": -0.1, "Ga": -0.03}], "moment_within_spheres_of_topmost_atoms_μB": [{"Fe": 3.22, "Co": 1.79}, {"Fe": 3.05, "Co": 1.58}], "their_moment_within_spheres_in_the_crystal_μB": [{"Fe": 2.51, "Co": 1.54}, {"Fe": 2.79, "Co": 1.54}]}, "structure": {"cell": {"a": 5.728}, "sites": [["Fe", "4a", 0, 0, 0], ["Fe", "4c", 0.25, 0.25, 0.25], ["Co", "4b", 0.5, 0.5, 0.5], ["Ga", "4d", 0.75, 0.75, 0.75]], "relaxed_in": "r²SCAN", "starting_structure": "a calculated one from the Materials Project", "slab": {"atoms": 16, "thickness_A": 11.5, "surface_cell": {"a": 4.05, "b": 4.05, "gamma": 90.0}}}, "ground_state": {"method": "r²SCAN", "program": "dft", "energy_above_hull_meV_per_atom": 69, "magnetic_order": "ferromagnetic"}, "notes_on_the_results": {"notes": ["Another cut of this face gives 2.26 J/m², as the mean of its two sides.", "Another cut of this face gives 2.27 J/m²."]}, "run_times": {"this_property": ["The learned potential PET-OMat, first guess at the structure, which DFT may not use (4 atoms): 8 s on 4 vCPUs (Intel Xeon).", "The learned potential PET-OMat, screening and relaxations of candidate slabs, 3 runs (at most 96 atoms): from 29 s (1 face) to 72 s (7 faces) on 16 vCPUs, summing to 2.2 min.", "r²SCAN relaxation in a fixed cell (24 atoms, 63 k-points, spin-polarised, cell with vacuum, 5 steps): 1.8 min on 16 vCPUs (Intel Xeon).", "r²SCAN single point (24 atoms, 140 k-points, spin-polarised, cell with vacuum): 3.0 min on 16 vCPUs (Intel Xeon).", "r²SCAN single point (4 atoms, 4,480 k-points, spin-polarised): 5.9 min on 4 vCPUs (AMD EPYC 7R43).", "r²SCAN single point (8 atoms, 2,240 k-points, spin-polarised): 7 s on one H100 GPU.", "r²SCAN relaxation in a fixed cell, 5 runs (spin-polarised, cell with vacuum): from 54 s (16 atoms, 81 k-points, 5 steps) to 7.0 min (32 atoms, 54 k-points, 6 steps) on 16 vCPUs, summing to 14 min.", "r²SCAN single point, 7 runs (spin-polarised): from 44 s (16 atoms, 196 k-points, cell with vacuum) to 6.4 min (32 atoms, 98 k-points, cell with vacuum) on 16 vCPUs, summing to 15 min.", "r²SCAN single point, 2 runs (4 atoms, spin-polarised): 3.2 min (3,920 k-points) and 3.7 min (4,508 k-points) on 4 vCPUs (Intel Xeon).", "Together these used 10 vCPU-hours and 7 s of an H100.", "These runs were for 6 cuts of its faces together."]}}